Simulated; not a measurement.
{"formula": "LiBaLuS3", "space_group": "Cmcm", "property": "relaxed structure and formation energy", "method": {"name": "r²SCAN", "program": "dft", "known_error": "On compounds other than oxides and halides in our tests, it missed measured formation enthalpies by 0.06 eV per atom and volumes by 1.6% on average. Its competing phases and elements may have used any of our builds. Put on one zero, their energies agreed within 0.13 meV per atom in nine of ten, but about one magnetic run in fifty ended in another state."}, "notes": ["A learned potential took the relaxation's first steps, and DFT finished it. No distortion of lower symmetry was looked for, except any that an order of spins or orbitals brings, so the crystal may be unstable against one.", "The hull is built from a list of measured and predicted phases of these elements, in the same method. Most of those were relaxed by a learned potential and then loosely by DFT, which in a few left the potential's cell as it was.", "A label such as S1 counts that element's sites, in the structure's order.", "Our list of phases has no other structure of this formula, so none was compared.", "The gap in r²SCAN is typically 20 to 30% too narrow, by our tests."], "values": {"formation_energy_eV_per_atom": -2.226, "energy_above_hull_meV_per_atom": 0, "cohesive_energy_eV_per_atom": 5.03, "band_gap_eV": 2.16, "gap_is_direct": false, "least_direct_gap_eV": 2.34, "density_g_per_cm3": 5.02, "volume_Å3_per_atom": 22.89, "magnetic_order": "none", "dimensions_of_bonding": 3, "is_polar": false, "nearest_neighbours_Å": {"Li–S": 2.36, "Lu–S": 2.67, "Ba–S": 3.16}, "neighbours": {"Li": "4 S (2 at 2.36 and 2 at 2.38 Å) [LiS₄ tetrahedron, angles 107 to 116°]", "Ba": "8 S (2 at 3.16, 4 at 3.29 and 2 at 3.47 Å)", "Lu": "6 S (2 at 2.67 and 4 at 2.72 Å) [LuS₆ octahedron, angles 84 to 96°]", "S1": "2 Li at 2.38 Å (116° apart), 2 Lu at 2.67 Å and 2 Ba at 3.16 Å", "S2": "1 Li at 2.36 Å, 2 Lu at 2.72 Å and 3 Ba (2 at 3.29 and 1 at 3.47 Å)"}, "shortest_distances_of_other_pairs_Å": {"Li–Lu": 3.26, "Li–Ba": 3.65}, "lowest_mixture_of_other_formulas": [{"formula": "LiLuS2", "space_group": "R-3m", "share_of_atoms": 0.667, "formation_energy_eV_per_atom": -2.093, "structure_is_by_analogy": true}, {"formula": "BaS", "space_group": "Fm-3m", "share_of_atoms": 0.333, "formation_energy_eV_per_atom": -2.428, "structure_is_from": "the Materials Project"}], "energy_above_that_mixture_meV_per_atom": -22}, "structure": {"cell": {"a": 4.035, "b": 13.478, "c": 10.101}, "sites": [["Li", "4c", 0, 0.47, 0.25], ["Ba", "4c", 0, 0.7442, 0.25], ["Lu", "4a", 0, 0, 0], ["S", "4c", 0, 0.064, 0.25], ["S", "8f", 0, 0.3713, 0.057]], "relaxed_in": "r²SCAN", "before_relaxation": {"source": "a calculated one from the Open Quantum Materials Database", "space_group": "Cmcm", "cell": {"a": 4.053, "b": 13.484, "c": 10.098}, "sites": [["Li", "4c", 0, 0.4712, 0.25], ["Ba", "4c", 0, 0.7451, 0.25], ["Lu", "4a", 0, 0, 0], ["S", "4c", 0, 0.0646, 0.25], ["S", "8f", 0, 0.3715, 0.0569]]}}, "notes_on_the_results": {"notes": ["Through its 4 S, Li shares edges with 3 Ba and 4 Lu, and corners with 2 Li (Li–S–Li 116°) and 4 Ba. Through its 8 S, Ba shares faces with 2 Ba, edges with 3 Li, 4 Ba and 6 Lu, and corners with 4 Li and 4 Lu. Through its 6 S, Lu shares edges with 4 Li, 6 Ba and 2 Lu, and corners with 4 Ba and 2 Lu (Lu–S–Lu 142°).", "The formation energy is relative to bcc Li, bcc Ba, hcp Lu (ferromagnetic in r²SCAN, unlike the real metal; the moments lower that metal by about 25 meV per Lu atom) and orthorhombic S₈.", "The relaxed crystal is itself among the listed phases, one from OQMD.", "No moments survive from a start with parallel spins.", "The band gap is indirect, from Γ to the zone-boundary point k = (0, 1, 0). The least direct gap lies at the zone-boundary point k = (0, 1, 0). Here k is in the reciprocal axes of the conventional cell."]}, "run_times": {"relaxation_and_ground_state": ["The learned potential PET-MAD, first guess at the structure, which DFT may not use (12 atoms): 11 s on 4 vCPUs (Intel Xeon).", "r²SCAN single point, 2 runs (12 atoms): 16 s (48 k-points, spin-polarised) and 21 s (144 k-points) on 4 vCPUs.", "r²SCAN relaxation (12 atoms, 48 k-points, 4 steps): 25 s on 4 vCPUs (Intel Xeon).", "r²SCAN single point with band energies (12 atoms, 48 k-points, bands at 66 k-points): 23 s on 16 vCPUs (Intel Xeon).", "r²SCAN single point with band energies (12 atoms, 48 k-points, bands at 22 k-points): 15 s on 4 vCPUs (AMD EPYC).", "Together these used 12 vCPU-minutes."]}}